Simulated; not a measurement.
{"material": "amorphous SiO₂/largely crystalline HfO₂ with an oxide layer of Li, at 3.6×10¹⁴ cations/cm²", "family": "thinner and thicker dipole layers between amorphous silica and largely crystalline hafnia", "design": {"dopant": "Li", "codopant": null, "share": 50, "cations": 4}, "added_cations_1e14_per_cm2": {"Li": 3.63}, "method": "Learned potentials made this structure. NEP89 quenched the two films, and PET-MAD relaxed them, and then, with every mass set to 25 u, melted the middle of the stack at 5000 K, held it at 3200 K for 4.5 ps, cooled it to 1400 K in 9 ps and then to 100 K, and relaxed it. r²SCAN at 500 eV (PAW, Γ point, dipole correction) then relaxed it for up to 12 steps, towards 0.12 eV/Å. Atoms tagged 0 stayed where the potentials put them, and those tagged 2 moved as one body. The undoped stacks' and crystalline oxides' values were calculated beforehand in the DFT code, with the same PAW files. A threshold shift is the vacuum step of a blank, which is the same stack with a layer of HfO₂, less this stack's. The blank's layer has as many cations as this one. What HSE06 adds to the blank is taken from a blank with eight. No cell was tested for whether bonds still join the silica to the hafnia.", "check_against_measurements": "At this dose the method failed its check. With La, Al and Y, mean shifts from the blank were 0.165 V off, where predicting no shift gives 0.166, though the three came out in the measured order. From the stack with no layer, which wasn't the check's zero, they were 0.05 V off. The measured values were interpolated or scaled from other doses, and the other elements and quantities are unchecked at this one. No measured shift was compared for Li.", "limits": "There is no silicon channel, gate metal or fixed charge, and the layer was put at the interface by hand. The potentials have no explicit long-range electrostatics. PET-MAD's energies favour large dipoles more than r²SCAN's do, so it probably exaggerates differences between layers. The slab's free faces can set its gap. The melt's height is fixed by an assumed volume for each oxide, which the added thickness mostly repeats.", "note": "This is one small glass. Its step scatters from glass to glass by 0.6 to 1.2 V, depending on the layer, so only the mean of many is a prediction. A state's shares are as the DFT code divides it among the atoms, and another division would give other shares.", "zero_of_the_shifts": "The blank only adds HfO₂ to HfO₂, which should shift nothing, yet its vacuum step lies 0.21 ± 0.05 V from that of the stack with no layer, for an unknown cause. So the zero of these shifts is unsure by about that much, and those from the blank were mostly more negative than the measured ones.", "threshold_shift_of_all_cells_V": {"mean": -0.721, "standard_error": 0.085, "cells": 127, "mean_from_the_stack_with_no_layer": -0.509}, "r2SCAN": {"vacuum_step_hafnia_less_silica_eV": 0.009, "slab_gap_eV": 3.986, "highest_filled_state_shares": {"Si": 0.0, "O": 0.96, "Hf": 0.04, "Li": 0.0}, "lowest_empty_state_shares": {"Si": 0.21, "O": 0.62, "Hf": 0.15, "Li": 0.02}, "threshold_shift_V": -1.33, "largest_force_left_eV_per_angstrom": 0.094, "dopants": {"Li": {"effective_coordination_number": 2.62, "oxygen_bond_angstrom": 1.943, "share_of_its_oxygens_on_Si": 0.73, "share_of_its_oxygens_on_Hf": 0.64}}, "Si_O_Si_bridges": 42, "oxygens_on_one_Si": 12, "O_O_bonds": 0}, "structure_from_the_learned_potentials": {"cell_angstrom": [10.5, 10.5, 27.0], "elements": "Si Si O O O O Si Si O Si Si Si O O Si O O O O O Si Si Si O Si Si O O Si Si O Si O O O O O Si Si O O O O O O O O O O O Si O Si O O O Si O O O Si O O O O O O O O Si Si O O O O O Hf Hf Hf O O O Hf O O O O O Hf O Hf O Hf O O O O Hf O O Hf O Hf Hf Hf O O Hf Hf O Hf O O O O O Hf O O O O O Hf Hf Hf O Hf O Hf O O O O O O Hf O O O O O Hf O Hf Li O Li Li O Li", "tags": "111011101000100000101010100111110001000011100110010010100101111001100101112111111212122221212121122212221112112222121112212121122211112222221121111111", "positions_angstrom": [[1.698, 0.382, 12.412], [8.049, 1.108, 9.238], [1.85, 5.68, 9.526], [2.651, 1.291, 7.242], [4.267, 8.624, 10.827], [9.123, 8.853, 11.855], [5.054, 9.041, 12.182], [8.625, 1.405, 6.133], [5.727, 7.115, 15.293], [2.862, 2.906, 7.173], [1.826, 6.92, 8.526], [10.411, 3.842, 6.083], [4.343, 8.291, 13.453], [6.499, 3.457, 7.406], [7.624, 4.631, 7.45], [4.256, 3.054, 6.251], [7.015, 5.874, 6.626], [8.949, 10.359, 5.71], [4.99, 0.086, 12.665], [7.37, 8.236, 5.585], [9.133, 10.461, 12.04], [3.783, 0.12, 7.28], [1.948, 4.074, 9.717], [3.461, 9.398, 6.249], [7.883, 7.817, 11.654], [7.291, 8.768, 8.791], [8.755, 1.414, 7.776], [9.974, 3.403, 13.662], [0.586, 4.398, 14.264], [7.5, 3.952, 10.268], [8.114, 0.344, 13.263], [4.664, 6.812, 14.14], [2.096, 7.242, 5.38], [6.136, 8.044, 7.901], [7.091, 1.838, 5.647], [5.302, 5.801, 13.008], [9.135, 4.276, 6.996], [0.604, 6.722, 5.867], [6.324, 7.329, 6.437], [3.176, 3.6, 8.631], [2.152, 1.924, 12.359], [0.097, 0.468, 12.438], [7.242, 2.422, 9.737], [7.843, 4.937, 9.014], [9.776, 2.42, 5.501], [7.563, 7.819, 10.061], [1.837, 8.261, 9.453], [1.421, 3.504, 6.666], [3.222, 7.095, 7.702], [7.706, 4.649, 15.298], [3.409, 7.758, 6.224], [8.639, 8.682, 7.832], [5.568, 4.285, 12.51], [4.869, 7.239, 5.716], [6.577, 8.558, 12.262], [10.0, 7.893, 5.602], [8.78, 8.806, 6.183], [2.238, 10.23, 11.034], [7.026, 10.352, 9.039], [8.633, 3.972, 11.38], [2.8, 3.369, 12.439], [3.268, 6.263, 14.658], [0.681, 3.205, 9.851], [5.224, 0.85, 7.055], [3.758, 9.966, 8.741], [1.876, 4.35, 13.314], [5.989, 4.391, 10.887], [0.204, 5.249, 5.246], [0.657, 6.54, 7.484], [3.005, 9.269, 9.994], [5.748, 2.313, 6.534], [8.923, 0.724, 10.578], [1.124, 4.198, 15.793], [9.953, 9.117, 14.938], [8.119, 2.608, 21.748], [8.124, 6.445, 12.427], [8.412, 4.66, 13.373], [7.648, 4.315, 17.19], [6.047, 7.623, 17.206], [1.128, 7.507, 16.102], [3.308, 9.41, 16.04], [2.869, 6.113, 21.742], [9.732, 7.15, 15.712], [0.061, 2.611, 21.691], [4.339, 3.33, 12.876], [8.121, 6.107, 21.743], [2.862, 9.612, 21.746], [0.015, 7.864, 19.734], [9.266, 7.86, 21.321], [3.595, 4.187, 16.756], [6.679, 9.608, 20.221], [1.298, 2.609, 18.077], [9.266, 0.857, 21.323], [10.175, 5.8, 14.252], [7.792, 4.355, 19.931], [0.984, 1.14, 15.958], [9.246, 3.033, 17.499], [4.013, 0.859, 21.321], [5.265, 0.858, 19.736], [7.794, 0.856, 19.935], [2.737, 2.461, 16.441], [5.266, 7.857, 19.734], [4.013, 7.861, 21.318], [4.015, 4.36, 21.323], [10.326, 1.095, 17.616], [9.334, 5.725, 17.133], [7.922, 8.131, 16.102], [1.429, 6.113, 20.215], [8.083, 9.956, 15.217], [6.616, 2.662, 17.941], [6.679, 6.107, 20.22], [7.793, 7.859, 19.933], [5.265, 4.358, 19.738], [0.016, 0.859, 19.735], [0.984, 9.851, 17.807], [0.062, 6.112, 21.688], [2.853, 5.994, 16.582], [4.112, 7.188, 17.421], [3.545, 1.78, 14.78], [2.543, 7.864, 19.927], [2.544, 0.862, 19.93], [6.329, 9.51, 18.044], [6.678, 2.605, 20.221], [4.17, 10.478, 14.592], [1.426, 9.613, 20.216], [8.622, 0.496, 16.728], [5.816, 0.887, 17.533], [0.057, 9.613, 21.69], [1.43, 2.612, 20.218], [2.868, 2.612, 21.747], [6.78, 3.465, 13.161], [1.503, 5.89, 18.113], [6.066, 0.175, 15.51], [3.952, 1.236, 17.37], [5.304, 9.608, 21.689], [9.266, 4.357, 21.318], [5.31, 2.608, 21.695], [5.312, 6.112, 21.694], [8.114, 9.608, 21.754], [2.544, 4.361, 19.931], [6.758, 5.973, 18.007], [0.238, 4.405, 17.696], [0.016, 4.358, 19.733], [1.349, 9.574, 15.773], [10.14, 2.781, 11.284], [2.988, 4.054, 10.988], [3.202, 8.693, 17.947], [6.513, 1.464, 13.003], [2.186, 10.11, 13.754], [4.516, 4.418, 9.723]]}, "structure_after_r2SCAN": {"cell_angstrom": [10.5, 10.5, 27.0], "elements": "Si Si O O O O Si Si O Si Si Si O O Si O O O O O Si Si Si O Si Si O O Si Si O Si O O O O O Si Si O O O O O O O O O O O Si O Si O O O Si O O O Si O O O O O O O O Si Si O O O O O Hf Hf Hf O O O Hf O O O O O Hf O Hf O Hf O O O O Hf O O Hf O Hf Hf Hf O O Hf Hf O Hf O O O O O Hf O O O O O Hf Hf Hf O Hf O Hf O O O O O O Hf O O O O O Hf O Hf Li O Li Li O Li", "tags": "111011101000100000101010100111110001000011100110010010100101111001100101112111111212122221212121122212221112112222121112212121122211112222221121111111", "positions_angstrom": [[1.828, 0.497, 12.394], [8.064, 1.107, 9.245], [1.825, 5.678, 9.516], [2.651, 1.291, 7.242], [4.342, 8.697, 10.846], [9.262, 8.91, 11.823], [5.185, 9.169, 12.154], [8.625, 1.405, 6.133], [5.935, 7.277, 15.302], [2.862, 2.906, 7.173], [1.826, 6.92, 8.526], [10.411, 3.842, 6.083], [4.536, 8.447, 13.465], [6.499, 3.457, 7.406], [7.624, 4.631, 7.45], [4.256, 3.054, 6.251], [7.015, 5.874, 6.626], [8.949, 10.359, 5.71], [5.14, 0.226, 12.604], [7.37, 8.236, 5.585], [9.265, 10.518, 12.011], [3.783, 0.12, 7.28], [1.991, 4.089, 9.741], [3.461, 9.398, 6.249], [8.0, 7.894, 11.63], [7.291, 8.768, 8.791], [8.755, 1.414, 7.776], [10.15, 3.543, 13.695], [0.768, 4.565, 14.256], [7.581, 3.965, 10.295], [8.278, 0.432, 13.241], [4.87, 6.973, 14.151], [2.096, 7.242, 5.38], [6.136, 8.044, 7.901], [7.091, 1.838, 5.647], [5.489, 5.945, 13.019], [9.135, 4.276, 6.996], [0.604, 6.722, 5.867], [6.324, 7.329, 6.437], [3.176, 3.6, 8.631], [2.291, 2.036, 12.342], [0.221, 0.589, 12.372], [7.286, 2.437, 9.755], [7.843, 4.937, 9.014], [9.776, 2.42, 5.501], [7.642, 7.828, 10.044], [1.882, 8.251, 9.485], [1.421, 3.504, 6.666], [3.222, 7.095, 7.702], [7.919, 4.789, 15.309], [3.409, 7.758, 6.224], [8.639, 8.682, 7.832], [5.712, 4.416, 12.556], [4.869, 7.239, 5.716], [6.71, 8.689, 12.193], [10.0, 7.893, 5.602], [8.78, 8.806, 6.183], [2.316, 10.306, 11.014], [7.026, 10.352, 9.039], [8.732, 3.989, 11.389], [2.935, 3.484, 12.435], [3.456, 6.437, 14.634], [0.749, 3.191, 9.906], [5.224, 0.85, 7.055], [3.758, 9.966, 8.741], [2.021, 4.509, 13.259], [6.1, 4.434, 10.926], [0.204, 5.249, 5.246], [0.657, 6.54, 7.484], [3.047, 9.28, 10.017], [5.748, 2.313, 6.534], [8.986, 0.723, 10.537], [1.35, 4.371, 15.764], [10.173, 9.306, 14.915], [8.457, 2.83, 21.732], [8.25, 6.53, 12.412], [8.574, 4.768, 13.385], [7.921, 4.514, 17.21], [6.302, 7.83, 17.219], [1.348, 7.688, 16.079], [3.526, 9.594, 16.003], [3.208, 6.335, 21.726], [9.961, 7.331, 15.684], [0.399, 2.833, 21.675], [4.466, 3.483, 12.882], [8.459, 6.329, 21.727], [3.201, 9.834, 21.73], [0.353, 8.086, 19.718], [9.604, 8.082, 21.305], [3.856, 4.388, 16.683], [7.017, 9.83, 20.205], [1.595, 2.821, 18.056], [9.605, 1.079, 21.307], [10.368, 5.964, 14.223], [8.13, 4.576, 19.915], [1.224, 1.336, 15.948], [9.53, 3.24, 17.527], [4.351, 1.081, 21.305], [5.603, 1.08, 19.72], [8.132, 1.078, 19.919], [2.994, 2.655, 16.417], [5.604, 8.079, 19.718], [4.351, 8.083, 21.302], [4.354, 4.582, 21.306], [10.595, 1.317, 17.615], [9.607, 5.914, 17.104], [8.146, 8.316, 16.08], [1.768, 6.335, 20.199], [8.314, 10.14, 15.239], [6.909, 2.866, 17.929], [7.017, 6.329, 20.204], [8.131, 8.081, 19.917], [5.603, 4.58, 19.722], [0.355, 1.081, 19.719], [1.258, 10.057, 17.786], [0.4, 6.334, 21.672], [3.118, 6.204, 16.574], [4.364, 7.404, 17.423], [3.738, 1.936, 14.742], [2.881, 8.085, 19.911], [2.882, 1.084, 19.913], [6.622, 9.725, 18.013], [7.016, 2.827, 20.205], [4.392, 10.648, 14.572], [1.765, 9.834, 20.2], [8.882, 0.706, 16.72], [6.093, 1.101, 17.53], [0.395, 9.834, 21.674], [1.768, 2.833, 20.202], [3.206, 2.834, 21.731], [6.914, 3.594, 13.224], [1.791, 6.091, 18.094], [6.29, 0.374, 15.477], [4.234, 1.455, 17.338], [5.642, 9.83, 21.672], [9.604, 4.578, 21.302], [5.648, 2.83, 21.679], [5.65, 6.334, 21.678], [8.453, 9.83, 21.738], [2.882, 4.583, 19.915], [7.056, 6.198, 17.995], [0.518, 4.613, 17.687], [0.354, 4.579, 19.716], [1.564, 9.762, 15.76], [10.26, 2.814, 11.374], [3.098, 4.109, 10.953], [3.433, 8.922, 17.903], [6.696, 1.577, 13.018], [2.36, 10.262, 13.731], [4.616, 4.202, 9.766]]}, "run_times": ["melt and quench of 2 cells with the learned potential PET-MAD, 64 runs (150 atoms): 2,123 to 4,184 s each on 4 vCPUs (AMD EPYC, Intel Xeon).", "r²SCAN relaxation, 127 runs (150 atoms): 63 to 584 s each on 16 vCPUs (AMD EPYC, Intel Xeon).", "HSE06 single point, 4 runs (150 atoms): 293 to 664 s each on 16 vCPUs (AMD EPYC)."]}